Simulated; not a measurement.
{"formula": "GaN", "space_group": "P6_3mc", "property": "a first look at the phonon spectrum and its stability", "method": {"name": "harmonic phonons in a learned potential, starting from the crystal as relaxed in r²SCAN", "program": "the learned potential PET-OMat", "settings": {"potential": "PET-OMat"}, "run_in": "PET-OMat", "by_quantity": ["standard entropy: PET-OMat, harmonic, on a structure that the potential relaxed and DFT didn't, at 298 K", "heat capacity: PET-OMat, harmonic, at constant volume, on a structure that the potential relaxed and DFT didn't, at 298 K", "highest phonon at Γ without LO–TO splitting: PET-OMat, harmonic, on a structure that the potential relaxed and DFT didn't"], "in_general": "The potential, and not DFT, relaxes the crystal. Force constants come from moving each atom in a supercell. A potential has no electric fields or spins, so the LO–TO splitting is missing. In PET-MAD, 14 of 217 non-magnetic crystals known at room temperature have imaginary modes, and nine in ten of the stable ones' entropies lie within 8% of measured ones (CRC Handbook; Robie and Hemingway, 1995). The potential gives the forces, and no DFT is run. Our own scripts relax the crystal, and find the force constants and frequencies at the calculated wavevectors. phonopy interpolates, and the scripts sum over its modes."}, "notes": ["Dispersion: every mode's frequency in cm⁻¹ along three lines from Γ, in the reciprocal axes of the conventional cell, up to the wave that doubles the primitive cell. A point with * is interpolated."], "structure": {"cell": {"a": 3.183, "c": 5.183}, "sites": [["Ga", "2b", "1/3", "2/3", 0], ["N", "2b", "1/3", "2/3", 0.3769]], "relaxed_in": "r²SCAN", "starting_structure": "a calculated one from the Materials Project"}, "values": {"has_no_imaginary_phonon_by_a_learned_potential": true, "lowest_optical_phonon_at_Γ_(negative_if_imaginary)_by_a_learned_potential_in_cm⁻¹": 145, "highest_phonon_at_Γ_without_the_LO_shift_by_a_learned_potential_in_cm⁻¹": 666, "lowest_phonon_among_the_waves_that_double_the_cell_(negative_if_imaginary)_by_a_learned_potential_in_cm⁻¹": 110, "most_imaginary_phonon_(negative_or_0_if_there_is_none)_by_a_learned_potential_in_cm⁻¹": 0, "top_of_the_phonon_spectrum_by_a_learned_potential_in_cm⁻¹": 701, "mean_phonon_frequency_by_a_learned_potential_in_cm⁻¹": 404, "ratio_of_the_lowest_phonon_gap's_upper_edge_to_its_lower_(1_if_there_is_no_gap)_by_a_learned_potential": 1.51, "zero-point_energy_by_a_learned_potential_in_meV_per_atom": 75.1, "vibrational_entropy_at_298_K_by_a_learned_potential_in_J/(K·mol_of_atoms)": 16.5, "harmonic_heat_capacity_at_298_K_by_a_learned_potential_in_J/(K·mol_of_atoms)": 17.9}, "notes_on_the_results": {"notes": ["Harmonic phonons in the learned potential PET-OMat, which learned PBE, from moving each atom in a supercell at least 12 Å across. The potential itself relaxed the crystal, to 11.76 Å³ per atom, and every value here is for that structure, which DFT didn't relax. The potential has no electric fields, so a polar insulator's LO–TO splitting is missing, and the top of its spectrum may be too low.", "Stability: no mode is imaginary at the wavevectors that were calculated, and the interpolation finds none between them, though it can miss a weak instability to a uniform strain.", "At Γ the optical modes are at 145 (×2), 323, 499, 524 (×2), 537 (×2) and 666 cm⁻¹. The whole spectrum's top is 701 cm⁻¹.", "On the zone's boundary, where a wave doubles the cell, the lowest mode at each point is 110 cm⁻¹ at A, 142 cm⁻¹ at M and 169 cm⁻¹ at L. The softest has 87% of its kinetic energy on Ga and 13% on N, and moves the atoms mostly perpendicular to c. Ga moves furthest.", "Branches, with each element's share of their kinetic energy: 6 from 0 to 332 cm⁻¹ (93% Ga); 6 from 499 to 701 cm⁻¹ (93% N). The gap between them is 167 cm⁻¹ wide, and the frequency of its upper edge is 1.51 times that of its lower edge.", "The mean frequency is 404 cm⁻¹. By element it is 236 for Ga and 572 for N. At 298 K the root-mean-square displacement along one axis, averaged over all directions, is 0.058 Å for Ga and 0.062 Å for N.", "The zero-point energy is 75.1 meV per atom, and the vibrational free energy, with it, is 53 meV per atom at 298 K, −23 at 600 K and −177 at 1000 K. At 298 K the entropy is 16.5 and the heat capacity at constant volume 17.9 J/(K·mol of atoms), which is 72% of 3R. These leave out anharmonicity, thermal expansion and any part of the electrons or spins.", "Along (ζ, 0, 0), ζ = 0: 0 (×3), 145 (×2), 323, 499, 524 (×2), 537 (×2), 666; ζ = 1/8*: 59, 61, 111, 153, 178, 312, 504, 528, 546, 562, 596, 663; ζ = 1/4: 109, 115, 176, 206, 228, 294, 519, 534, 563, 603, 654, 687; ζ = 3/8*: 134, 159, 193, 238, 274, 298, 539, 541, 575, 613, 646, 694; ζ = 1/2: 142, 180, 194, 230, 301, 309, 543, 555, 579, 611, 644, 668.", "Along (ζ, ζ, 0), ζ = 0: as above; ζ = 1/6*: 130, 140, 193, 221, 234, 289, 526, 558, 573, 605, 651, 688; ζ = 1/4: 176, 188, 226, 231, 267, 288, 554, 583, 603, 604, 636, 666; ζ = 1/3*: 207 (×2), 211, 239, 275 (×2), 579 (×2), 611, 616 (×2), 655; ζ = 1/2: 142, 180, 194, 230, 301, 309, 543, 555, 579, 611, 644, 668.", "Along (0, 0, ζ), ζ = 0: as above; ζ = 1/8*: 33 (×2), 65, 143 (×2), 315, 525 (×2), 536 (×2), 559, 670; ζ = 1/4: 63 (×2), 122, 137 (×2), 298, 526 (×2), 535 (×2), 655, 671; ζ = 3/8*: 89 (×2), 126 (×2), 175, 270, 528 (×2), 533 (×2), 669, 695; ζ = 1/2: 110 (×4), 227 (×2), 530 (×4), 684 (×2)."]}, "run_times": {"this_calculation": ["The learned potential PET-OMat, relaxation, and finite-displacement phonons in a supercell (256 atoms, 24 displacements): 23 s on 4 vCPUs (AMD EPYC).", "phonopy, phonon spectrum and thermal properties from given force constants (4 atoms): 2 s on 4 vCPUs (AMD EPYC).", "phonopy, phonon dispersion from given force constants (4 atoms): 2 s on 4 vCPUs (AMD EPYC).", "Together these used 1.8 vCPU-minutes."]}}